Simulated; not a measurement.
{"formula": "HfTi2Al", "space_group": "Cmcm", "property": "plasma frequency and Fermi velocity", "method": {"name": "r²SCAN", "program": "The DFT code and BoltzTraP2 26.3.1", "known_error": "In our tests on 28 metals, its plasma frequencies missed the measured ones by 13% in the median and were mostly too high, most of all in the magnets Fe and FeSn, at 1.7 and 2.6 times the measured."}, "notes": ["BoltzTraP2 interpolated the bands from 1744 irreducible k-points. The sums over the Fermi surface are at 300 K, without spin–orbit coupling. The plasma frequency is Drude's, unscreened. All electrons are taken to have one mean free path λ, which isn't calculated. Correlations that make electrons heavier are left out.", "These are the figures of the magnetic order that is given, and can change much with that order."], "caution": "The crystal's structure or ground state is in some doubt; see the notes after the results.", "values": {"plasma_frequency_eV": 1.48, "rms_fermi_velocity_1e5_m_per_s": 2.26, "resistivity_times_mean_free_path_1e-16_ohm_m2": 56.0, "lowest_plasma_frequency_eV": 1.33, "highest_plasma_frequency_eV": 1.65, "resistivity_times_mean_free_path_along_best_axis_1e-16_ohm_m2": 44.3, "resistivity_times_mean_free_path_along_worst_axis_1e-16_ohm_m2": 72.2}, "structure": {"cell": {"a": 5.909, "b": 10.211, "c": 4.744}, "sites": [["Hf", "4c", 0, 0.166, 0.25], ["Ti", "8g", 0.2345, 0.4191, 0.25], ["Al", "4c", 0, 0.6664, 0.25]], "relaxed_in": "r²SCAN", "starting_structure": "a calculated one from the Open Quantum Materials Database"}, "ground_state": {"method": "r²SCAN", "program": "dft", "energy_above_hull_meV_per_atom": 14, "magnetic_order": "antiferromagnetic", "kind_of_order_is_decided_in_this_method": false}, "notes_on_the_results": {"notes": ["The plasma frequency is 1.65 eV along c, 1.42 along b and 1.33 along a, with a root mean square of 1.48. On their own k-mesh, these sums have 0.29 states per eV and atom at the Fermi level.", "The resistivity times λ is 44.3 × 10⁻¹⁶ Ω m² along c, 58.4 along b and 72.2 along a, with a harmonic mean of 56.0.", "The remaining notes are on the crystal's structure and ground state.", "The magnetic order is undecided, since the lowest states are too close to rank with confidence. Only some starts reach its moments, and DFT often gives such a metal moments that the real one lacks, so this one's may not be real."]}, "run_times": {"this_property": ["r²SCAN single point with band energies, 8 runs (8 atoms, 672 k-points, spin-polarised): from 29 s (bands at 92 k-points) to 56 s (bands at 872 k-points) on 16 vCPUs (AMD EPYC), summing to 5.7 min.", "BoltzTraP2, band interpolation and Boltzmann transport, 4 runs (8 atoms, 14 bands): from 5 s (92 irreducible k-points) to 25 s (1,744 irreducible k-points) on 4 vCPUs (AMD EPYC), summing to 41 s.", "Together these used 94 vCPU-minutes."]}}